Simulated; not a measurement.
{"formula": "Pd3Be", "space_group": "Cmcm", "property": "plasma frequency and Fermi velocity", "method": {"name": "r²SCAN", "program": "The DFT code and BoltzTraP2 26.3.1", "known_error": "In our tests on 28 metals, its plasma frequencies missed the measured ones by 13% in the median and were mostly too high, most of all in the magnets Fe and FeSn, at 1.7 and 2.6 times the measured."}, "notes": ["BoltzTraP2 interpolated the bands from 918 irreducible k-points. The sums over the Fermi surface are at 300 K, without spin–orbit coupling. The plasma frequency is Drude's, unscreened. All electrons are taken to have one mean free path λ, which isn't calculated. Correlations that make electrons heavier are left out."], "values": {"plasma_frequency_eV": 5.38, "rms_fermi_velocity_1e5_m_per_s": 6.94, "resistivity_times_mean_free_path_1e-16_ohm_m2": 12.1, "lowest_plasma_frequency_eV": 4.64, "highest_plasma_frequency_eV": 6.25, "resistivity_times_mean_free_path_along_best_axis_1e-16_ohm_m2": 9.42, "resistivity_times_mean_free_path_along_worst_axis_1e-16_ohm_m2": 15.2}, "structure": {"cell": {"a": 2.871, "b": 9.532, "c": 7.64}, "sites": [["Pd", "4c", 0, 0.069, 0.25], ["Pd", "8f", 0, 0.3638, 0.0615], ["Be", "4c", 0, 0.7554, 0.25]], "relaxed_in": "r²SCAN", "starting_structure": "a calculated one from the Materials Project"}, "ground_state": {"method": "r²SCAN", "program": "dft", "energy_above_hull_meV_per_atom": 5, "magnetic_order": "none"}, "notes_on_the_results": {"notes": ["The plasma frequency is 6.25 eV along a, 5.14 along b and 4.64 along c, with a root mean square of 5.38. On their own k-mesh, these sums have 0.30 states per eV and atom at the Fermi level.", "The resistivity times λ is 9.42 × 10⁻¹⁶ Ω m² along a, 13.2 along b and 15.2 along c, with a harmonic mean of 12.1.", "The remaining notes are on the crystal's structure and ground state.", "The crystal lies 5 meV per atom above another structure of this formula, one from our own calculations in space group P4/mmm."]}, "run_times": {"this_property": ["r²SCAN single point with band energies (8 atoms, 432 k-points, bands at 144 k-points): 15 s on 4 vCPUs (AMD EPYC).", "r²SCAN single point with band energies, 4 runs (8 atoms, 432 k-points): from 10 s (bands at 320 k-points) to 14 s (bands at 918 k-points) on 16 vCPUs (AMD EPYC), summing to 46 s.", "BoltzTraP2, band interpolation and Boltzmann transport, 3 runs (8 atoms, 10 bands): from 15 s (144 irreducible k-points) to 18 s (918 irreducible k-points) on 4 vCPUs (AMD EPYC), summing to 48 s.", "Together these used 16 vCPU-minutes."]}}